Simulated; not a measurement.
{"formula": "Nb8Ni2PdSb4", "space_group": "I-42m", "property": "Mössbauer parameters", "of": {"nucleus": "121Sb"}, "method": {"name": "r²SCAN", "program": "dft", "known_error": "In our tests its isomer shifts missed 16 measured ones by 0.5 mm/s on average, and its quadrupole couplings missed 83 measured ones of various elements, three of them Sb's, by 10% in the median."}, "notes": ["The parameters are for atoms at rest. Velocities are for the γ ray of 37.13 keV. The coupling is eQVzz, for the ground level's tabulated quadrupole moment Q of −543 mb (Stone, IAEA, INDC(NDS)-0833, 2021).", "The isomer shift is against InSb, from the density at the nucleus by a straight line that is fitted to the measured shifts of 16 sites. In our tests that line put InSb itself at +0.47 mm/s, and not at zero. How well it ranks similar crystals hasn't been tested.", "Spin–orbit coupling is left out, which can move the gradients at and beside Sb. In our tests it moved some heavy elements' by next to nothing, and Bi's in Bi₂Se₃ by over half."], "structure": {"cell": {"a": 10.529, "c": 4.898}, "sites": [["Nb", "16j", 0.0797, 0.2939, 0.2412], ["Ni", "4c", 0, 0.5, 0], ["Pd", "2a", 0, 0, 0], ["Sb", "8i", 0.1511, 0.1511, 0.7229]], "relaxed_in": "r²SCAN", "starting_structure": "a calculated one, made by putting other elements into a structure from the Materials Project or the Crystallography Open Database and relaxing it with the learned potential PET-OMat"}, "values": {"sites": {"Sb": {"isomer_shift_mm_per_s": 2.27, "quadrupole_coupling_mm_per_s": 1.7, "Vzz_1e21_V_per_m2": -3.88, "asymmetry": 0.36, "Vzz_axis": "at right angles to c"}}}, "ground_state": {"method": "r²SCAN", "program": "dft", "energy_above_hull_meV_per_atom": 33, "magnetic_order": "none"}, "notes_on_the_results": {"notes": ["By Löwdin's projections, Sb's valence shell holds 1.44 s and 3.57 p electrons, of which the p orbital along the axis of Vzz holds 1.18 electrons, and the two across it 1.19 each on average. These counts move charge from anions to cations, so they compare only between sites with like neighbours, and to about 0.03 electron. In our tests an imbalance of under 0.2 electron followed the gradient poorly. In a few test crystals an s electron was worth about −19 mm/s of shift, and a p electron +1."]}, "run_times": {"this_property": ["r²SCAN single point with electric field gradients (15 atoms, 648 k-points): 32 s on 16 vCPUs (AMD EPYC).", "r²SCAN single point with electric field gradients (15 atoms, 320 k-points): 67 s on 4 vCPUs (AMD EPYC).", "r²SCAN single point (15 atoms, 320 k-points): 89 s on 4 vCPUs (Intel Xeon).", "Together these used 19 vCPU-minutes."]}}